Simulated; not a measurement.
{"formula": "Co3O4", "space_group": "Fd-3m", "property": "quasiparticle band gap", "method": {"name": "G₀W₀ from r²SCAN, without phonons or spin–orbit coupling, but for the values that name the coupling", "program": "VASP 6.6.1", "known_error": "In our tests on 16 magnetic insulators of 3d metals, G₀W₀ from r²SCAN missed the measured gap, mostly an optical one, by 0.35 eV on average and by 1.1 at worst, and was usually too narrow."}, "notes": ["The d orbitals of Co are filled as in the ground state, but neither r²SCAN nor G₀W₀ has a U.", "Whether the gap is direct is judged in the zone of the magnetic cell, which is twice as large as the crystal's primitive cell and folds its bands.", "VASP gives the quasiparticle levels, in the ground state's magnetic order, and our own scripts extrapolate them in k-points and basis and interpolate them between k-points.", "The remaining notes are on the crystal's structure and ground state.", "r²SCAN+U can choose the wrong magnetic order, or give one to a crystal that really has none."], "caution": "Some of these results are doubtful; see the notes after them.", "values": {"band_gap_eV": 1.92, "gap_type": "indirect, but nearly direct", "least_direct_gap_eV": 1.95, "numerical_error_eV": 0.17, "band_gap_with_spin_orbit_eV": 1.92, "band_gap_in_r²SCAN_eV": 1.31, "quasiparticle_weight_at_valence_top": 0.62, "quasiparticle_weight_at_conduction_bottom": 0.66}, "structure": {"origin_choice": 2, "cell": {"a": 8.085}, "sites": [["Co", "8a", 0.125, 0.125, 0.125], ["Co", "16d", 0.5, 0.5, 0.5], ["O", "32e", 0.2639, 0.2639, 0.2639]], "relaxed_in": "r²SCAN+U (U = 2.3 eV on Co)", "starting_structure": "a measured one from the Crystallography Open Database"}, "ground_state": {"method": "r²SCAN+U", "program": "our DFT code", "energy_above_hull_meV_per_atom": 0, "band_gap_eV": 2.38, "magnetic_order": "antiferromagnetic"}, "notes_on_the_results": {"notes": ["Other k-points, in another valley or along a flat band, lie so near an edge in energy that whether the gap is direct is too close to tell.", "By their charge within the atoms' spheres, the states at the top are 76% Co d and 16% O p, and those at the bottom 73% Co d. In these runs r²SCAN's own gap is 1.31 eV. The electrons' permittivity ε∞, in the RPA on r²SCAN's orbitals, is 9.5 on the finest mesh, and 10.1 on the one before. The quasiparticles' weights Z are 0.62 at the top and 0.66 at the bottom.", "Convergence: meshes of 4 and 8 k-points, with the screening and the empty bands cut off at 100 eV, put the two edge states 2.10 eV apart. Extrapolating the mesh changes that by +0.01 eV, and extrapolating the basis by −0.19 eV. These steps are numerical, and only their sum is G₀W₀'s gap. The basis's effect was found on a coarse mesh, in the chemical cell with parallel spins, with cutoffs of up to 400 eV, and carried to these states by a fit on their orbitals. The gap's numerical error is about ±0.17 eV, mostly from the basis.", "With spin–orbit coupling and the spins along c, the gap is 1.92 eV. The shifts are those of like states in PBEsol+U, at the edges' k-points and others near them in energy. They are found in a fixed potential, so any reordering of the d orbitals is left out. Self-consistent r²SCAN+U was tried first, but didn't finish, or didn't reach this state or find its like levels."]}, "run_times": {"this_property": ["VASP, G₀W₀@r²SCAN quasiparticle energies with ground states in r²SCAN+U and r²SCAN, 4 runs (spin-polarised): from 8.8 min (14 atoms, 4 k-points, 368 bands, 100 eV screening cutoff) to 38 min (28 atoms, 2×2×2 k-mesh, 752 bands, 100 eV screening cutoff) on 16 vCPUs, summing to 87 min.", "VASP, G₀W₀@r²SCAN quasiparticle energies with ground states in r²SCAN+U and r²SCAN (14 atoms, 4 k-points, 2,464 bands, 400 eV screening cutoff, spin-polarised): 1.9 h on 32 vCPUs (AMD EPYC).", "VASP, r²SCAN+U band energies with and without spin–orbit coupling, including ground states in r²SCAN+U and r²SCAN, with its SCF unconverged (28 atoms, 4 k-points, spin-polarised): 1.8 h on 16 vCPUs (AMD EPYC).", "VASP, PBEsol+U band energies with and without spin–orbit coupling, including ground states in r²SCAN+U, r²SCAN and PBEsol+U (28 atoms, 4 k-points, spin-polarised): 19 min on 16 vCPUs (AMD EPYC).", "Together these used 117 vCPU-hours."]}}